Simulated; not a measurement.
{"formula": "AgCd2GaSe2S2", "space_group": "Cm", "property": "lattice thermal conductivity", "of": {"temperature_K": 600}, "method": {"name": "the phonons' Boltzmann equation with three-phonon, four-phonon and isotope scattering, and wave-like tunnelling between branches, on forces from r²SCAN+rVV10", "program": "The DFT code, phono3py 4.13 and FourPhonon 1.3, with our own scripts for the force constants", "known_error": "In our tests near 300 K, some in PBEsol, crystals that were too anharmonic for this method or had imaginary modes came out at 0.3 to 4 times the measured value."}, "notes": ["Se and S are ordered here on sites with like surroundings, over which a real sample may mix them at random. The conductivity is the ordered model's. Scattering by disorder is left out, so the disordered alloy's may be several times lower, above all where it mixes unlike masses.", "An element's sites are numbered in the order in which the structure lists them.", "Wavevectors q are in the reciprocal axes of the conventional cell.", "The remaining notes are on the crystal's structure and ground state.", "r²SCAN+rVV10 puts Cu's and Ag's filled d levels too high, so such a compound's gap is typically 0.6 to 1.1 eV too narrow, and can close."], "caution": "Some of these results are doubtful; see the notes after them.", "structure": {"cell": {"a": 14.988, "b": 4.046, "c": 7.223, "beta": 115.86}, "sites": [["Ag", "2a", 0, 0, 0], ["Cd", "2a", 0.2117, 0, 0.882], ["Cd", "2a", 0.7344, 0, 0.4397], ["Ga", "2a", 0.4801, 0, 0.4591], ["Se", "2a", 0.3009, 0, 0.2993], ["Se", "2a", 0.8032, 0, 0.8294], ["S", "2a", 0.024, 0, 0.6654], ["S", "2a", 0.5487, 0, 0.2384]], "relaxed_in": "r²SCAN+rVV10", "starting_structure": "a calculated one from the Alexandria database"}, "values": {"conductivity_W_per_m_K": null}, "ground_state": {"method": "r²SCAN+rVV10", "program": "dft", "energy_above_hull_meV_per_atom": 84, "magnetic_order": "none"}, "notes_on_the_results": {"notes": ["The conductivity isn't settled, since in displacements as large as thermal motion's at 600 K the cubic forces are 33.3% of the harmonic ones, and we trust force constants of the lattice at rest only up to 30%. The fitted force constants give no imaginary phonon.", "Its phonons' widths are on average 11.1% of their frequencies, where we trust this perturbation theory only up to 8%. Without four-phonon scattering, whose calculated rates are unsure once they are so high, the mean width would be 5.9%. The solution itself came to 0.50 W/(m K), as a mean over directions. That and the figures below may be far off, and count as no values. In our tests, crystals that were too anharmonic mostly came out at 0.4 to 0.9 times their measured conductivities, but CuI at 4 times. The force constants were fitted to the forces in 178 randomly displaced supercells, with Born charges found by perturbation theory with r²SCAN.", "By direction, the solution came to 0.43 W/(m K) along a, 0.59 along b and 0.47 along c, and its principal values are 0.43, 0.49 and 0.59. The lowest lies 5° from a.", "The heat capacity is 1.66 MJ/(m³ K). In displacements as large as classical thermal motion's, the cubic forces are 33% of the harmonic ones. The strongest bonds set that figure, which says little of a loosely held atom. Over all the modes, most of which carry little heat, the phonons' widths are on average 11.1% of their frequencies, and would be 5.9% without four-phonon scattering. Four-phonon collisions make 42% of the scattering of those that carry the heat.", "Half of the heat is carried by phonons below 27 cm⁻¹, and nine tenths below 101, in a spectrum that reaches 371 and whose widest gap runs from 302 to 348. Half is carried by free paths of over 3.5 nm, in modes that hold 1.1% of the heat capacity. Half is carried by phonons that are faster than 1.5 km/s, and half by those that live longer than 3.0 ps. These medians follow whichever modes still carry the heat, so more scattering can raise them.", "By frequency, in steps of 20 cm⁻¹ from zero, the shares of the heat are 37, 26, 13, 8, 5, 3, 2 and 1%, with 4% above 160. By branch, counted from the lowest at each wavevector, the first 6 carry 21, 28, 10, 6, 5 and 4%, and the other 18 together 27%.", "These are the 8 modes with the largest shares of the heat on this mesh of 1,350 wavevectors, each with its number of equivalent wavevectors, its frequency, speed and lifetime, and their joint share: branch 2 at q = (0, 0, 1/9), ×2, 10 cm⁻¹, 2.1 km/s, 42 ps, 3.1%; branch 1 at q = (0, 1/15, 0), ×2, 8 cm⁻¹, 1.6 km/s, 59 ps, 2.7%; branch 3 at q = (1/5, 0, 0), ×2, 20 cm⁻¹, 3.5 km/s, 14 ps, 2.7%; branch 2 at q = (1/5, 0, 0), ×2, 7 cm⁻¹, 1.3 km/s, 90 ps, 2.4%; branch 2 at q = (0, 1/15, 0), ×2, 10 cm⁻¹, 1.8 km/s, 41 ps, 2.4%; branch 2 at q = (1/5, 0, −1/9), ×2, 9 cm⁻¹, 1.6 km/s, 56 ps, 2.4%; branch 1 at q = (0, 0, 1/9), ×2, 10 cm⁻¹, 1.6 km/s, 45 ps, 2.0%; branch 3 at q = (1/5, 0, −1/9), ×2, 20 cm⁻¹, 3.3 km/s, 8.2 ps, 1.5%. The modes nearest Γ also stand for the longer waves that the mesh misses, so their shares, and those of the lowest frequencies, depend on the mesh. The four-phonon rates are sampled at random, so the lifetime and share of a mode that is scattered mostly that way can be far off.", "It would be 72% higher without four-phonon scattering, the same with one isotope of each element, and 1% lower by relaxation times, which treat every collision as resisting the flow. Tunnelling between modes gives 33% of it, or 0.17 W/(m K), which is left out of the shares of the heat above. Our own correction for the longest sound waves, which phono3py's mesh samples poorly, gives 9% of the conductivity. In grains of 100 nm, whose walls scatter every phonon, it is 0.45 W/(m K), or 90% as much. That includes 0.17 W/(m K) of tunnelling, which was calculated again with the walls' scattering added to the modes' widths. Of the heat in those grains, tunnelling aside, half is carried below 33 cm⁻¹ and nine tenths below 111, and the lowest three branches carry 52%. With tunnelling, the conductivity within such a grain is 0.38 W/(m K) along a, 0.54 along b and 0.43 along c. Tunnelling isn't calculated again for the mean values without four-phonon scattering and with one isotope of each element, but is held at 0.17 W/(m K).", "By the fitted force constants, the lowest optical mode at Γ is 24 cm⁻¹, moving the atoms mostly along b, with 58% of its kinetic energy on Ag, 20% on Cd (17% on Cd1) and 13% on Se (11% on Se2); and the lowest mode of the waves that double the cell, at the zone-boundary point q = (1, 0, 0), is 19 cm⁻¹, moving the atoms mostly along c, with 40% of its kinetic energy on Cd (28% on Cd1 and 13% on Cd2), 26% on Se (15% on Se2 and 12% on Se1) and 20% on Ag. Under 40 cm⁻¹ the fit can be off by tens of cm⁻¹, and can hide a weak instability. A mode can be low because its atoms are heavy, so these shares needn't show which atom is held most loosely.", "At 600 K its phonons are strongly damped. Heat then also shifts their frequencies, which is left out, and can change the value by a third or more.", "A separate calculation of its harmonic spectrum, by frozen waves, found no imaginary mode at its own wavevectors.", "The remaining notes are on the crystal's structure and ground state.", "Learned potentials relaxed some other structures of this formula and put them higher, and DFT didn't calculate them, so one may still be lower."]}, "run_times": {"this_property": ["Drawing of randomly displaced supercells: 2 s on 4 vCPUs (AMD EPYC).", "r²SCAN+rVV10 single point, 36 runs: from 26 s (24 atoms, 3×3×3 k-mesh) to 5.6 min (32 atoms, 3×3×3 k-mesh) on 4 vCPUs, summing to 62 min.", "r²SCAN+rVV10 single point, 126 runs: from 10 s (24 atoms, 3×3×3 k-mesh) to 79 s (24 atoms, 100 k-points) on 16 vCPUs, summing to 57 min.", "r²SCAN+rVV10 single point, 20 runs: from 3 s (40 atoms, 18 k-points) to 4 s (24 atoms, 48 k-points) on one H100 GPU, summing to 73 s.", "r²SCAN DFPT permittivity and Born charges with their ground state (8 atoms, 200 k-points, further k-points of its own for the field's response): 3.3 min on 16 vCPUs (Intel Xeon).", "phono3py and FourPhonon, phonon Boltzmann transport with three-phonon scattering and randomly sampled four-phonon processes, after a fit of force constants to given forces (8 atoms, 1,350 three-phonon q-points): 4.6 min on 16 vCPUs (AMD EPYC).", "Together these used 21 vCPU-hours and 73 s of an H100."]}}